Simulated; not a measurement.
{"formula": "Cs2KMnF6", "space_group": "Fm-3m", "property": "cell", "units": {"volume": "Å³ per atom", "a": "Å"}, "notes": ["A calculated cell leaves out zero-point and thermal expansion, unless its method names them.", "The starting structure is a calculated one from the Materials Project, with 10 atoms in the primitive cell.", "The ground states with a U are in r²SCAN+U (U = 1.7 eV on Mn) and PBE+U (U = 3.9 eV on Mn).", "Each ground state has the lowest of a few collinear magnetic orders, which needn't be the real crystal's.", "A method without structure_from relaxed the crystal itself. Its time sums all of its runs on this crystal, with any search of magnetic orders. A method with structure_from starts from that ground state, whose runs its time leaves out, and so does one with relaxed_again_from, which then relaxes the crystal by its own method. Runs on elements and free atoms, which many crystals share, are mostly left out too. Machines differ, so like runs' times can differ severalfold. K-points are counted before symmetry."], "calculated": {"the local density approximation": [{"method": "LDA", "program": "our DFT code", "values": {"volume": 16.93}, "magnetic_order": "ferromagnetic, undecided", "vCPU_hours": 0.4, "longest_run": "Our DFT code, LDA single point (40 atoms, 64 k-points, spin-polarised, light settings): 28 s on 16 vCPUs (Intel Xeon)"}], "GGAs": [{"method": "AM05", "program": "VASP 6.6.1", "values": {"volume": 18.86, "a": 9.103}, "magnetic_order": "ferromagnetic, undecided"}, {"method": "BLYP", "program": "our DFT code", "values": {"volume": 20.15, "a": 9.307}, "magnetic_order": "ferromagnetic, undecided", "vCPU_hours": 0.3, "longest_run": "Our DFT code, BLYP relaxation (10 atoms, 192 k-points, spin-polarised, 9 steps): 19 s on 16 vCPUs (AMD EPYC)"}, {"method": "PBE", "program": "our DFT code", "values": {"volume": 19.48, "a": 9.202}, "magnetic_order": "ferromagnetic, undecided", "vCPU_hours": 0.22, "longest_run": "Our DFT code, PBE single point with band energies (10 atoms, 192 k-points, bands at 71 k-points, spin-polarised): 12 s on 4 vCPUs (AMD EPYC)"}, {"method": "PBEsol", "program": "our DFT code", "values": {"volume": 18.18, "a": 8.992}, "magnetic_order": "ferromagnetic, undecided", "vCPU_hours": 0.44, "longest_run": "Our DFT code, PBEsol single point (40 atoms, 64 k-points, spin-polarised, light settings): 30 s on 16 vCPUs (Intel Xeon)"}, {"method": "revPBE", "program": "our DFT code", "values": {"volume": 20.9, "a": 9.421}, "magnetic_order": "ferromagnetic, undecided", "vCPU_hours": 0.22, "longest_run": "Our DFT code, revPBE single point with band energies (10 atoms, 192 k-points, bands at 60 k-points, spin-polarised): 11 s on 4 vCPUs (AMD EPYC)"}, {"method": "RPBE", "program": "our DFT code", "values": {"volume": 21.26, "a": 9.474}, "magnetic_order": "ferromagnetic, undecided", "vCPU_hours": 0.23, "longest_run": "Our DFT code, RPBE relaxation (10 atoms, 6×6×6 k-mesh, spin-polarised, 6 steps): 14 s on 4 vCPUs (AMD EPYC)"}, {"method": "PBEsol, at 300 K with vibrations, on the crystal relaxed again in that", "program": "Our DFT code; the learned potential PET-OMat", "relaxed_again_from": "r²SCAN+U", "calculation": "quasi-harmonic phonons", "magnetic_order_of_its_ground_state": "ferromagnetic, undecided", "notes": ["Learned potentials only chose its wavevectors and screened its stability."], "values": {"volume": 18.83}, "details": {"volume": "and 18.22 without them"}, "vCPU_hours": 7.0, "longest_run": "Our DFT code, PBEsol single point (20 atoms, 168 k-points, spin-polarised, 531 eV cutoff): 2.5 min on 16 vCPUs (Intel Xeon)"}], "GGAs with dispersion forces": [{"method": "BEEF-vdW", "program": "VASP 6.6.1", "values": {"volume": 20.36, "a": 9.339}, "magnetic_order": "ferromagnetic, undecided"}, {"method": "optB86b-vdW", "program": "VASP 6.6.1", "values": {"volume": 18.39, "a": 9.028}, "magnetic_order": "ferromagnetic, undecided"}, {"method": "optB88-vdW", "program": "VASP 6.6.1", "values": {"volume": 18.45, "a": 9.037}, "magnetic_order": "ferromagnetic, undecided"}, {"method": "PBE+D3", "program": "our DFT code", "values": {"volume": 18.92, "a": 9.113}, "magnetic_order": "ferromagnetic, undecided", "vCPU_hours": 0.23, "longest_run": "Our DFT code, PBE+D3 single point (20 atoms, 64 k-points, spin-polarised, light settings): 15 s on 4 vCPUs (Intel Xeon)"}, {"method": "rev-vdW-DF2", "program": "VASP 6.6.1", "values": {"volume": 18.49, "a": 9.044}, "magnetic_order": "ferromagnetic, undecided"}, {"method": "revPBE+D3", "program": "our DFT code", "values": {"volume": 19.76, "a": 9.245}, "magnetic_order": "ferromagnetic, undecided", "vCPU_hours": 0.21, "longest_run": "Our DFT code, revPBE+D3 single point with band energies (10 atoms, 192 k-points, bands at 21 k-points, spin-polarised): 17 s on 4 vCPUs (Intel Xeon)"}, {"method": "rVV10", "program": "VASP 6.6.1", "values": {"volume": 18.47, "a": 9.04}, "magnetic_order": "ferromagnetic, undecided"}, {"method": "vdW-DF-cx", "program": "VASP 6.6.1", "values": {"volume": 18.48, "a": 9.043}, "magnetic_order": "ferromagnetic, undecided"}, {"method": "vdW-DF2", "program": "VASP 6.6.1", "values": {"volume": 19.52, "a": 9.208}, "magnetic_order": "ferromagnetic, undecided"}, {"method": "vdW-DF3-opt2", "program": "VASP 6.6.1", "values": {"volume": 18.25, "a": 9.004}, "magnetic_order": "ferromagnetic, undecided"}], "meta-GGAs": [{"method": "LAK", "program": "VASP 6.6.1", "values": {"volume": 18.3, "a": 9.012}, "magnetic_order": "ferromagnetic, undecided"}, {"method": "MS2", "program": "VASP 6.6.1", "values": {"volume": 18.57}, "magnetic_order": "ferromagnetic, undecided"}, {"method": "revTPSS", "program": "VASP 6.6.1", "values": {"volume": 18.97}, "magnetic_order": "ferromagnetic, undecided"}, {"method": "r²SCAN", "program": "our DFT code", "values": {"volume": 18.44}, "magnetic_order": "ferromagnetic, undecided", "vCPU_hours": 0.54, "longest_run": "Our DFT code, r²SCAN single point (10 atoms, 200 k-points, spin-polarised): 29 s on 4 vCPUs (Intel Xeon)"}, {"method": "r²SCAN", "program": "VASP 6.6.1", "values": {"volume": 18.4, "a": 9.029}, "magnetic_order": "ferromagnetic, undecided"}, {"method": "r²SCAN+D3", "program": "our DFT code", "values": {"volume": 18.19}, "magnetic_order": "ferromagnetic, undecided", "vCPU_hours": 0.42, "longest_run": "Our DFT code, r²SCAN+D3 relaxation (20 atoms, 64 k-points, spin-polarised, 9 steps): 21 s on 16 vCPUs (Intel Xeon)"}, {"method": "r²SCAN+D4", "program": "our DFT code", "values": {"volume": 18.3}, "magnetic_order": "ferromagnetic, undecided", "vCPU_hours": 0.42, "longest_run": "Our DFT code, r²SCAN+D4 single point with band energies (10 atoms, 200 k-points, bands at 36 k-points, spin-polarised): 24 s on 4 vCPUs (Intel Xeon)"}, {"method": "r²SCAN+rVV10", "program": "our DFT code", "values": {"volume": 17.99}, "magnetic_order": "ferromagnetic, undecided", "vCPU_hours": 0.56, "longest_run": "Our DFT code, r²SCAN+rVV10 relaxation (20 atoms, 64 k-points, spin-polarised, 9 steps): 24 s on 16 vCPUs (Intel Xeon)"}, {"method": "SCAN", "program": "VASP 6.6.1", "values": {"volume": 18.18, "a": 8.993}, "magnetic_order": "ferromagnetic, undecided"}], "functionals with a Hubbard U": [{"method": "PBE+U", "program": "our DFT code", "values": {"volume": 19.62}, "magnetic_order": "ferromagnetic, undecided", "vCPU_hours": 0.27, "longest_run": "Our DFT code, PBE+U search for the lowest filling of the orbitals (10 atoms, 16 k-points, spin-polarised, light settings): 29 s on 4 vCPUs (Intel Xeon)"}, {"method": "r²SCAN+U", "program": "our DFT code", "values": {"volume": 18.48}, "magnetic_order": "ferromagnetic, undecided", "vCPU_hours": 0.55, "longest_run": "Our DFT code, r²SCAN+U search for the lowest filling of the orbitals (10 atoms, 16 k-points, spin-polarised, light settings): 86 s on 4 vCPUs (Intel Xeon)"}, {"method": "r²SCAN+U, at 300 K with vibrations", "program": "Our DFT code; the learned potential PET-OMat", "structure_from": "r²SCAN+U", "calculation": "quasi-harmonic phonons", "magnetic_order_of_its_ground_state": "ferromagnetic, undecided", "notes": ["Learned potentials only chose its wavevectors and screened its stability."], "values": {"volume": 19.0}, "details": {"volume": "and 18.48 without them"}, "vCPU_hours": 3.0, "longest_run": "Our DFT code, r²SCAN+U single point (20 atoms, 75 k-points, spin-polarised, 528 eV cutoff): 58 s on 16 vCPUs (Intel Xeon)"}], "hybrid functionals": [{"method": "B3LYP", "program": "our DFT code", "values": {"volume": 19.45}, "magnetic_order": "ferromagnetic, undecided", "vCPU_hours": 3.7, "longest_run": "Our DFT code, B3LYP single point (20 atoms, 16 k-points, spin-polarised): 3.2 min on 16 vCPUs (Intel Xeon)"}, {"method": "HSE06", "program": "our DFT code", "values": {"volume": 18.97}, "magnetic_order": "ferromagnetic, undecided", "vCPU_hours": 3.9, "longest_run": "Our DFT code, HSE06 relaxation (20 atoms, 16 k-points, spin-polarised, 6 steps): 3.5 min on 16 vCPUs (Intel Xeon)"}, {"method": "HSE06+D3", "program": "our DFT code", "values": {"volume": 18.19}, "magnetic_order": "ferromagnetic, undecided", "vCPU_hours": 3.3, "longest_run": "Our DFT code, HSE06+D3 single point (20 atoms, 32 k-points, spin-polarised): 2.1 min on 16 vCPUs (AMD EPYC)"}, {"method": "HSEsol", "program": "our DFT code", "values": {"volume": 18.0}, "magnetic_order": "ferromagnetic, undecided", "vCPU_hours": 5.9, "longest_run": "Our DFT code, HSEsol relaxation (20 atoms, 16 k-points, spin-polarised, 5 steps): 4.8 min on 16 vCPUs (AMD EPYC)"}, {"method": "PBE0", "program": "our DFT code", "values": {"volume": 18.93}, "magnetic_order": "ferromagnetic, undecided", "vCPU_hours": 3.1, "longest_run": "Our DFT code, PBE0 single point (20 atoms, 16 k-points, spin-polarised): 2.3 min on 16 vCPUs (Intel Xeon)"}, {"method": "r²SCAN0", "program": "our DFT code", "values": {"volume": 18.23}, "magnetic_order": "ferromagnetic, undecided", "vCPU_hours": 2.7, "longest_run": "Our DFT code, r²SCAN0 single point (20 atoms, 16 k-points, spin-polarised): 2.4 min on 16 vCPUs (Intel Xeon)"}, {"method": "r²SCANh", "program": "our DFT code", "values": {"volume": 18.39}, "magnetic_order": "ferromagnetic, undecided", "vCPU_hours": 2.3, "longest_run": "Our DFT code, r²SCANh relaxation (20 atoms, 16 k-points, spin-polarised, 6 steps): 81 s on 16 vCPUs (AMD EPYC)"}]}, "without_a_value": [{"methods": ["OFR2 in VASP"], "why": "Our set-up doesn't run it."}, {"methods": ["AFQMC on the volume"], "why": "Our set-up doesn't run it: As it's set up here, AFQMC walks closed shells at one k-point, so it takes only an insulator without moments, and this crystal isn't one."}], "notes_on_the_results": {"notes_on_several_methods": [{"methods": ["LDA", "PBEsol, at 300 K with vibrations, on the crystal relaxed again in that", "MS2", "revTPSS", "r²SCAN in our DFT code", "r²SCAN+D3", "r²SCAN+D4", "r²SCAN+rVV10", "PBE+U", "r²SCAN+U", "r²SCAN+U, at 300 K with vibrations", "B3LYP", "HSE06", "HSE06+D3", "HSEsol", "PBE0", "r²SCAN0", "r²SCANh"], "note": "Its relaxed structure has space group I4/mmm."}]}}